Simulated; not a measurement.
{"formula": "Ba2AuZrTe5", "space_group": "Cmc2_1", "property": "electric field gradients and quadrupole couplings", "method": {"name": "r²SCAN+rVV10", "program": "dft", "known_error": "These runs use's own PAW data, which differ from the ground state's."}, "notes": ["The gradients are for atoms at rest. Vzz is the tensor's principal value of largest size. A coupling is the size of eQVzz/h, for the isotope's tabulated quadrupole moment Q (Stone, IAEA, INDC(NDS)-0833, 2021). A site's number counts its element's sites in the structure's order.", "Spin–orbit coupling is left out, which can move the gradients at and beside Au and Te. In our tests it moved some heavy elements' by next to nothing, and Bi's in Bi₂Se₃ by over half."], "caution": "Some of these results are doubtful; see the notes after them.", "structure": {"cell": {"a": 4.348, "b": 19.975, "c": 13.697}, "sites": [["Ba", "4a", 0, 0.1176, 0], ["Ba", "4a", 0, 0.1264, 0.3654], ["Au", "4a", 0, 0.4291, 0.0983], ["Zr", "4a", 0, 0.1851, 0.686], ["Te", "4a", 0, 0.0392, 0.7085], ["Te", "4a", 0, 0.2976, 0.0397], ["Te", "4a", 0, 0.303, 0.331], ["Te", "4a", 0, 0.3344, 0.6823], ["Te", "4a", 0, 0.4979, 0.9255]], "relaxed_in": "r²SCAN+rVV10", "starting_structure": "a calculated one from the Alexandria database"}, "values": {"sites": {"Ba1": {"Vzz_1e21_V_per_m2": 6.91, "asymmetry": 0.07, "isotope": "137Ba", "quadrupole_coupling_size_MHz": 39.4, "highest_NQR_line_MHz": 19.7}, "Ba2": {"Vzz_1e21_V_per_m2": 4.67, "asymmetry": 0.72, "isotope": "137Ba", "quadrupole_coupling_size_MHz": 26.7, "highest_NQR_line_MHz": 14.4}, "Au": {"Vzz_1e21_V_per_m2": -3.02, "asymmetry": 0.07, "Vzz_axis": "towards a neighbouring Te", "isotope": "197Au", "quadrupole_coupling_size_MHz": 40.0, "highest_NQR_line_MHz": 20.0}, "Zr": {"Vzz_1e21_V_per_m2": -4.37, "asymmetry": 0.18, "isotope": "91Zr", "quadrupole_coupling_size_MHz": 18.6, "highest_NQR_line_MHz": 5.54}, "Te1": {"Vzz_1e21_V_per_m2": -31.8, "asymmetry": 0.37}, "Te2": {"Vzz_1e21_V_per_m2": 15.8, "asymmetry": 0.76}, "Te3": {"Vzz_1e21_V_per_m2": -14.1, "asymmetry": 0.62}, "Te4": {"Vzz_1e21_V_per_m2": 13.1, "asymmetry": 0.24}, "Te5": {"Vzz_1e21_V_per_m2": 40.8, "asymmetry": 0.27}}}, "ground_state": {"method": "r²SCAN+rVV10", "program": "dft", "energy_above_hull_meV_per_atom": 53, "magnetic_order": "none"}, "notes_on_the_results": {"notes": ["Among the atoms of Au, Vzz lies along 2 different directions.", "By Löwdin's projections in the DFT code, Au's d orbitals hold 9.67 electrons, and dxy + dx²−y² − (dxz + dyz)/2 − dz² is −0.01, with z along the axis of Vzz. These counts move charge from anions to cations, so they compare only between sites with like neighbours, and to about 0.03 electron. A positive imbalance makes Vzz more positive, but uneven p orbitals, which aren't counted, often outweigh it.", "The gradient at Au is less sure than the known error says. Those of linear gold(I) were 11 to 38% too small, and those of square-planar gold(III) up to 1.9 mm/s off, most of all where the measured one is near zero.", "At Ba1, Ba2, Zr, Te1, Te2, Te3, Te4 and Te5, a coarser mesh of k-points may change the gradient by up to a quarter, or by 0.04 × 10²¹ V/m² where it is small."]}, "run_times": {"this_property": ["r²SCAN+rVV10 single point with electric field gradients (18 atoms, 432 k-points): 3.7 min on 16 vCPUs (Intel Xeon).", "r²SCAN+rVV10 single point with electric field gradients on a coarser k-mesh as a check (18 atoms, 160 k-points): 4.1 min on 4 vCPUs (Intel Xeon).", "r²SCAN+rVV10 single point (18 atoms, 160 k-points): 59 s on 16 vCPUs (Intel Xeon).", "Together these used 92 vCPU-minutes."]}}